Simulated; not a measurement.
{"formula": "CoS6F2", "space_group": "P-1", "property": "band gap and magnetic moments under pressure", "method": {"name": "r²SCAN+rVV10, from cells of slightly less and more volume with the shape and atoms relaxed, at 0 K", "program": "dft", "known_error": "In our tests of r²SCAN on nine mostly stiff crystals without moments, the gap's dE/d ln V was on average 1.0 eV from the measured one and its dE/dP 7 meV per GPa, though a soft crystal's error per GPa can be many times that, and those tests say nothing of a magnet's slopes."}, "notes": ["Its molecules, chains or layers are only weakly bound to one another, so the modulus, and any slope per GPa, is rough.", "The remaining notes are on the crystal's structure and ground state.", "Without a U, the gap in r²SCAN+rVV10 of a compound with moments on an open d shell can be several times too narrow.", "r²SCAN+rVV10 can choose the wrong magnetic order, or give one to a crystal that really has none."], "values": {"gap_slope_with_pressure_meV_per_GPa": -116, "gap_slope_with_log_volume_eV": 2.39, "least_direct_gap_slope_with_log_volume_eV": 2.48, "log_moment_slope_with_log_volume": 0.09, "hydrostatic_bulk_modulus_GPa": 20.6}, "structure": {"cell": {"a": 3.601, "b": 6.89, "c": 6.711, "alpha": 76.96, "beta": 84.27, "gamma": 85}, "sites": [["Co", "1a", 0, 0, 0], ["S", "2i", -0.0569, 0.4287, 0.2415], ["S", "2i", 0.1494, 0.6975, 0.2652], ["S", "2i", 0.1692, 0.2311, 0.4815], ["F", "2i", 0.4511, 0.9333, 0.8449]], "relaxed_in": "r²SCAN+rVV10", "starting_structure": "a calculated one from the Alexandria database"}, "ground_state": {"method": "r²SCAN+rVV10", "program": "dft", "energy_above_hull_meV_per_atom": 199, "band_gap_eV": 1.29, "magnetic_order": "antiferromagnetic"}, "notes_on_the_results": {"notes": ["With 2% less and more volume (steps of 0.02 in ln V), and the shape and atoms relaxed, in the same magnetic order, the pressure changes by +0.45 and −0.37 GPa, which is a bulk modulus of 20.6 GPa. Each 1% of volume changes a by 0.53%, b by 0.21% and c by 0.43%, and the angles too.", "The r²SCAN+rVV10 gap changes by −51 meV when squeezed and by +44 meV when stretched, so dE/d ln V is 2.39 eV and dE/dP is −116.2 meV per GPa.", "The least direct gap changes by −51 meV when squeezed and by +48 meV when stretched, so its dE/d ln V is 2.48 eV and its dE/dP is −120.3 meV per GPa.", "The integral of the spin density's size, which is 0.33 μB per atom, changes by −0.17% when squeezed and by +0.18% when stretched, so d ln m/d ln V is 0.09."]}, "run_times": {"this_property": ["r²SCAN+rVV10 relaxation in a fixed cell, 11 runs (18 atoms, 120 k-points, spin-polarised): from 26 s (1 step) to 1.8 min (7 steps) on 16 vCPUs (AMD EPYC), summing to 10 min.", "r²SCAN+rVV10 single point with band energies, 3 runs (18 atoms, 120 k-points, bands at 41 k-points, spin-polarised): 23 to 34 s each on 16 vCPUs (AMD EPYC), summing to 83 s.", "Together these used 3.1 vCPU-hours."]}}